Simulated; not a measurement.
{"formula": "Y2(CO3)2(C2O4)·2H2O", "space_group": "Cmcm", "property": "band gap", "method": {"name": "HSE06, without phonons or spin–orbit coupling, but for the values that name the coupling", "program": "dft", "known_error": "In our tests on crystals other than halides to which it gave 4 to 6 eV, HSE06 missed 14 measured band gaps by 0.4 eV on average, nearly always too narrow, and 28 edges of absorption by as much, either way."}, "values": {"band_gap_eV": 5.41, "gap_type": "direct", "valence_top_at": "Γ", "conduction_bottom_at": "Γ", "least_direct_gap_eV": 5.41, "band_gap_with_spin_orbit_eV": 5.41}, "structure": {"cell": {"a": 14.932, "b": 7.771, "c": 9.49}, "sites": [["Y", "8e", 0.2076, 0, 0], ["H", "16h", 0.1001, 0.3954, 0.0042], ["C", "8f", 0, 0.099, 0.0069], ["C", "8g", 0.2241, 0.807, 0.25], ["O", "8e", 0.3638, 0, 0], ["O", "8g", 0.1784, 0.9485, 0.25], ["O", "16h", 0.075, 0.171, 0.0118], ["O", "16h", 0.2468, 0.2548, 0.6309]], "relaxed_in": "r²SCAN+rVV10", "starting_structure": "a measured one from the Crystallography Open Database"}, "ground_state": {"method": "r²SCAN+rVV10", "program": "dft", "energy_above_hull_meV_per_atom": 4, "band_gap_eV": 4.04, "magnetic_order": "none"}, "notes_on_the_results": {"notes": ["Spin–orbit coupling doesn't change the gap in r²SCAN on this structure, and so is taken not to change HSE06's.", "The remaining notes are on the crystal's structure and ground state.", "The crystal's relaxation began in space group C222_1 with 44 atoms in the primitive cell, and ended within 0.03 Å of the higher symmetry of space group Cmcm."]}, "run_times": {"this_property": ["HSE06 single point with band energies (44 atoms, 16 k-points, bands at 4 k-points): 58 s on 16 vCPUs (AMD EPYC).", "r²SCAN single point (44 atoms, 3×3×3 k-mesh): 26 s on 4 vCPUs (AMD EPYC).", "r²SCAN single point (44 atoms, 72 k-points): 16 s on 16 vCPUs (AMD EPYC).", "r²SCAN single point with band energies, 2 runs (44 atoms, 3×3×3 k-mesh): 14 s (bands at 10 k-points) and 26 s (bands at 49 k-points) on 16 vCPUs (AMD EPYC).", "r²SCAN+SOC single point with band energies (44 atoms, 3×3×3 k-mesh, with a search for the band edges over many further k-points): 32 s on 16 vCPUs (AMD EPYC).", "Together these used 41 vCPU-minutes.", "Of these, the runs added for a study of the band edges with spin–orbit coupling (methods run: r²SCAN, r²SCAN+SOC) used 25 vCPU-minutes.", "A calculation may also rest on runs that weren't added for it."]}}